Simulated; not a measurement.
{"formula": "NiCr3(OH)6Cl2", "space_group": "R-3m", "property": "magnetic ground state among collinear orders", "method": {"name": "r²SCAN+U (U = 2.4 eV on Ni and 1 eV on Cr)", "program": "dft", "known_error": "On oxides and halides with a U in our tests, it told rightly whether a magnet has a net moment or is an antiferromagnet in 158 of 184, missed measured ordered moments by 0.3 μB on average, and gave an order to 10 of 11 that really have none. Its competing phases and elements may have used any of our builds. Put on one zero, their energies agreed within 0.13 meV per atom in nine of ten, but about one magnetic run in fifty ended in another state."}, "notes": ["The moments are spins alone, and a site's is that within a sphere whose radius is about 0.4 of its atom's shortest bond.", "In our tests on oxides, the gap in r²SCAN with a U missed measured ones by 0.5 eV on average, and was about as often too wide as too narrow."], "caution": "Some of these results are doubtful; see the notes after them.", "structure": {"cell": {"a": 7.132, "c": 13.799}, "sites": [["Ni", "3a", 0, 0, 0], ["Cr", "9d", 0.5, 0, 0.5], ["O", "18h", 0.1246, 0.8754, 0.1023], ["H", "18h", 0.1377, 0.8623, 0.5951], ["Cl", "6c", 0, 0, 0.3136]], "relaxed_in": "r²SCAN+U (U = 2.4 eV on Ni and 1 eV on Cr)", "starting_structure": "a calculated one from the Open Quantum Materials Database"}, "values": {"magnetic_order": "ferrimagnetic", "kind_of_order_is_decided_in_this_method": true, "net_moment_μB_per_formula_unit": 10.0, "magnetisation_T": 0.58, "site_moments_μB": {"Ni": -1.69, "Cr": 3.15, "Cl": 0.05}, "list_of_orders": [{"order": "the ground state's order (spins opposed in all of the Cr–Ni pairs at 3.09 Å and none of the Cr–Cr pairs at 5.04 Å)", "energy_meV_per_magnetic_atom": -9.5}, {"order": "spins opposed in half of the Cr–Ni pairs at 3.09 Å and all of the Cr–Cr pairs at 5.04 Å", "energy_meV_per_magnetic_atom": -4.9}, {"order": "parallel spins", "energy_meV_per_magnetic_atom": 0}]}, "ground_state": {"method": "r²SCAN+U", "program": "dft", "energy_above_hull_meV_per_atom": 59}, "notes_on_the_results": {"notes": ["By their coarse meshes of k-points, the list's energies can be several meV off.", "The lowest calculated mixture of competing phases rests on the fitted energy of Ni, with which that metal's compounds are usually off by 0.1 eV for each of its atoms, and seldom by over 0.3. Alloys and other metal-rich compounds of Ni are left out in r²SCAN+U, and one of them might lower the mixture.", "Spins are opposed in all of the Cr–Ni pairs at 3.09 Å and in none of the Cr–Cr pairs at 3.57 Å.", "This is the lowest state found from nine collinear starts. The list's distances and energies, per Ni or Cr atom, are from rougher runs with fewer k-points, on the structure relaxed from parallel spins. With the two compared states relaxed and with the full k-points, this state lies 9.6 meV per Ni or Cr atom below parallel spins. The list leaves out further states, from +1.7 up.", "The electrons with a U may settle in several states, and this is the lowest that a search found in this cell."]}}